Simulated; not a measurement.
{"formula": "La3Ni2O7", "space_group": "Cmcm", "property": "magnetic moments under pressure", "method": {"name": "r²SCAN+U (U = 2.4 eV on Ni), from cells of slightly less and more volume with the shape and atoms relaxed, at 0 K", "program": "dft", "known_error": "In our tests of r²SCAN on three strongly magnetic metals, the net moment's fall with pressure was within 12% of the measured one in two of them, but three times too small in YFe₂, and in 29 crystals whose d ln m/d ln V was 1 or more, another meta-GGA found no magnetic order in half, and typically differed by a factor of two in the rest."}, "notes": ["The remaining notes are on the crystal's structure and ground state.", "r²SCAN+U can choose the wrong magnetic order, or give one to a crystal that really has none."], "caution": "The crystal's structure or ground state is in some doubt; see the notes after the results.", "structure": {"cell": {"a": 20.246, "b": 5.532, "c": 5.43}, "sites": [["La", "4c", 0, 0.2512, 0.25], ["La", "8g", 0.1796, 0.239, 0.25], ["Ni", "8g", 0.0973, 0.748, 0.25], ["O", "4c", 0, 0.6854, 0.25], ["O", "8e", 0.0871, 0, 0], ["O", "8e", 0.3915, 0, 0], ["O", "8g", 0.2038, 0.7969, 0.25]], "relaxed_in": "r²SCAN+U (U = 2.4 eV on Ni)", "starting_structure": "a measured one from the Crystallography Open Database"}, "values": {"log_moment_slope_with_log_volume": 0.52, "hydrostatic_bulk_modulus_GPa": 154}, "measured": ["Measured: bulk modulus 143.6 GPa (bilayer Ruddlesden-Popper (2222), single crystal, high-pressure single-crystal XRD)."], "ground_state": {"method": "r²SCAN+U", "program": "dft", "energy_above_hull_meV_per_atom": 5, "magnetic_order": "ferromagnetic", "kind_of_order_is_decided_in_this_method": false}, "notes_on_the_results": {"notes": ["With 2% less and more volume (steps of 0.02 in ln V), and the shape and atoms relaxed, in the same magnetic order, the pressure changes by +3.23 and −2.93 GPa, which is a bulk modulus of 154 GPa. Each 1% of volume changes a by 0.31%, b by 0.39% and c by 0.30%.", "The integral of the spin density's size, which is 0.27 μB per atom, changes by −0.99% when squeezed and by +1.07% when stretched, so d ln m/d ln V is 0.52. The net moment doesn't change.", "The remaining notes are on the crystal's structure and ground state.", "The magnetic order is undecided, since the lowest states are too close to rank with confidence.", "The ground state's Fermi level lies about 1.4 eV below a gap of about 0.6 eV, with 2 holes between them for every 24 atoms.", "The crystal comes out as a metal with its U, which suits insulators: a U favours moments, and an order of charges or orbitals that would open a gap can be missed."]}, "run_times": {"this_property": ["r²SCAN+U relaxation in a fixed cell, 8 runs (24 atoms, 320 k-points, spin-polarised): from 2.5 min (4 steps) to 5.7 min (5 steps) on 16 vCPUs, summing to 34 min."]}}